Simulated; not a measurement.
{"material": "amorphous Sc₀.₆Y₀.₄O₀.₉₁N₀.₃₉ on GaN", "family": "amorphous insulators on GaN and silicon carbide", "design": {"channel": "GaN", "host": "Sc", "guest": "Y", "share": 0.4, "nitrogen": 0.3}, "what": "one periodic stack of amorphous Sc₀.₆Y₀.₄O₀.₉₁N₀.₃₉ and GaN(0001), with two interfaces", "formula": "Ga120Sc30Y20H18N142O51", "method": "Quenched from the melt with the learned potential PET-MAD, and partly relaxed in r²SCAN with the channel's inner planes held. The barriers use this stack's line-up, HSE06 edges for the channel, and dielectric-dependent PBE0 edges for the vibrating glass. The channel is two mirrored halves, whose backs are capped with hydrogen and face each other across a gap.", "check_against_measurements": {"summary": "Barriers for holes were compared with 18 photoemission values from three groups, mostly of simple oxides on GaN. A change of insulator within one group's values was 0.63 eV off, against 1.03 eV for predicting no change, but among the metal oxides alone it was hardly better than predicting no change. Barriers for electrons failed the same check (1.6 eV off, no better than no change), and oxynitrides, the interface's own dipole and the other properties are unchecked.", "properties": {"barrier for holes": {"bar": "missed, with an error in a change of 0.63 eV, where 0.5 was allowed and predicting no change gives 1.03", "least_change_taken_as_resolved": "0.65 eV"}}, "failed": {"barrier for electrons": "an error in a change of 1.63 eV, against a bar of 0.50 and 1.60 for predicting no change"}}, "known_limit": "Against 12 measured cases on GaN and SiC, ten of this method's conduction edges were within about 0.8 eV, as often high as low. MgO's was about 3 eV too low, and that of an oxide of Al and Ti 1.5 eV too high. So a change in the barrier for electrons between insulators was no better than predicting none.", "caveats": ["By our own rule, a cell is partly crystallised if its cations' strongest Bragg peak is over half a perfect crystal's. Glassy ones have 0.15 to 0.4 of it, and some lie between.", "The hybrid's gaps of these glasses can miss those of real films by about 2 eV either way. Silica's is 9.9 eV against a measured 8.9 (Afanas'ev and Stesmans, 2000), and MgO's barriers on GaN are 2.3 eV for holes and 0.1 for electrons, against a measured 1.2 and 2.8 (Supardan and colleagues, 2019)."], "quench_ps": 14.1, "partly_crystallised": false, "strongest_bragg_peak_of_the_cations": 0.281, "barriers_ev": {"electrons": 0.381, "holes": 0.477}, "r2scan_gap_at_one_k_point_ev": 1.665, "largest_force_left_ev_angstrom": 0.087, "structure_from_learned_potential": {"lattice_angstrom": [[9.567, 5.524, 0.0], [-9.567, 5.524, 0.0], [0.0, 0.0, 47.628]], "sites_fractional": [["Ga", 0.9989, 0.503, 0.5876], ["Ga", 0.166, 0.8392, 0.5889], ["Ga", 0.9994, 0.0067, 0.5873], ["Ga", 0.1714, 0.3365, 0.5902], ["Ga", 0.3374, 0.6706, 0.5894], ["Ga", 0.3333, 0.1686, 0.5894], ["Ga", 0.5014, 0.5052, 0.5896], ["Ga", 0.6693, 0.8367, 0.5917], ["Ga", 0.4991, 0.0035, 0.5909], ["Ga", 0.6679, 0.3349, 0.589], ["Ga", 0.8295, 0.6677, 0.5903], ["Ga", 0.8286, 0.1645, 0.588], ["N", 0.1684, 0.6706, 0.5767], ["N", 0.333, 0.0021, 0.5754], ["N", 0.1688, 0.1714, 0.5748], ["N", 0.3347, 0.5037, 0.5759], ["N", 0.5013, 0.8374, 0.5764], ["N", 0.5017, 0.3375, 0.5765], ["N", 0.6659, 0.6688, 0.5755], ["N", 0.8312, 0.0013, 0.575], ["N", 0.6644, 0.1686, 0.5753], ["N", 0.8326, 0.5021, 0.5755], ["N", 0.9977, 0.8355, 0.576], ["N", 0.001, 0.3349, 0.5765], ["Ga", 0.1677, 0.6677, 0.5348], ["Ga", 0.3338, 0.0004, 0.5348], ["Ga", 0.1674, 0.1675, 0.5344], ["Ga", 0.3338, 0.5005, 0.5348], ["Ga", 0.501, 0.8344, 0.5354], ["Ga", 0.5003, 0.3341, 0.535], ["Ga", 0.6665, 0.6672, 0.535], ["Ga", 0.8322, 0.9993, 0.5344], ["Ga", 0.6658, 0.1665, 0.5345], ["Ga", 0.8327, 0.5003, 0.5345], ["Ga", 0.9994, 0.8331, 0.5348], ["Ga", 0.0004, 0.3331, 0.5349], ["N", 0.0, 0.5, 0.5211], ["N", 0.1667, 0.8333, 0.5211], ["N", 0.0, 0.0, 0.5211], ["N", 0.1667, 0.3333, 0.5211], ["N", 0.3333, 0.6667, 0.5211], ["N", 0.3333, 0.1667, 0.5211], ["N", 0.5, 0.5, 0.5211], ["N", 0.6667, 0.8333, 0.5211], ["N", 0.5, 0.0, 0.5211], ["N", 0.6667, 0.3333, 0.5211], ["N", 0.8333, 0.6667, 0.5211], ["N", 0.8333, 0.1667, 0.5211], ["Ga", 0.0, 0.5, 0.48], ["Ga", 0.1667, 0.8333, 0.48], ["Ga", 0.0, 0.0, 0.48], ["Ga", 0.1667, 0.3333, 0.48], ["Ga", 0.3333, 0.6667, 0.48], ["Ga", 0.3333, 0.1667, 0.48], ["Ga", 0.5, 0.5, 0.48], ["Ga", 0.6667, 0.8333, 0.48], ["Ga", 0.5, 0.0, 0.48], ["Ga", 0.6667, 0.3333, 0.48], ["Ga", 0.8333, 0.6667, 0.48], ["Ga", 0.8333, 0.1667, 0.48], ["N", 0.1667, 0.6667, 0.4666], ["N", 0.3333, 1.0, 0.4666], ["N", 0.1667, 0.1667, 0.4666], ["N", 0.3333, 0.5, 0.4666], ["N", 0.5, 0.8333, 0.4666], ["N", 0.5, 0.3333, 0.4666], ["N", 0.6667, 0.6667, 0.4666], ["N", 0.8333, 1.0, 0.4666], ["N", 0.6667, 0.1667, 0.4666], ["N", 0.8333, 0.5, 0.4666], ["N", 0.0, 0.8333, 0.4666], ["N", 1.0, 0.3333, 0.4666], ["Ga", 0.1667, 0.6667, 0.4255], ["Ga", 0.3333, 1.0, 0.4255], ["Ga", 0.1667, 0.1667, 0.4255], ["Ga", 0.3333, 0.5, 0.4255], ["Ga", 0.5, 0.8333, 0.4255], ["Ga", 0.5, 0.3333, 0.4255], ["Ga", 0.6667, 0.6667, 0.4255], ["Ga", 0.8333, 1.0, 0.4255], ["Ga", 0.6667, 0.1667, 0.4255], ["Ga", 0.8333, 0.5, 0.4255], ["Ga", 0.0, 0.8333, 0.4255], ["Ga", 1.0, 0.3333, 0.4255], ["N", 0.0, 0.5, 0.4121], ["N", 0.1667, 0.8333, 0.4121], ["N", 0.0, 0.0, 0.4121], ["N", 0.1667, 0.3333, 0.4121], ["N", 0.3333, 0.6667, 0.4121], ["N", 0.3333, 0.1667, 0.4121], ["N", 0.5, 0.5, 0.4121], ["N", 0.6667, 0.8333, 0.4121], ["N", 0.5, 0.0, 0.4121], ["N", 0.6667, 0.3333, 0.4121], ["N", 0.8333, 0.6667, 0.4121], ["N", 0.8333, 0.1667, 0.4121], ["Ga", 0.0, 0.5, 0.371], ["Ga", 0.1667, 0.8333, 0.371], ["Ga", 0.0, 0.0, 0.371], ["Ga", 0.1667, 0.3333, 0.371], ["Ga", 0.3333, 0.6667, 0.371], ["Ga", 0.3333, 0.1667, 0.371], ["Ga", 0.5, 0.5, 0.371], ["Ga", 0.6667, 0.8333, 0.371], ["Ga", 0.5, 0.0, 0.371], ["Ga", 0.6667, 0.3333, 0.371], ["Ga", 0.8333, 0.6667, 0.371], ["Ga", 0.8333, 0.1667, 0.371], ["N", 0.1667, 0.6667, 0.3575], ["N", 0.3333, 1.0, 0.3575], ["N", 0.1667, 0.1667, 0.3575], ["N", 0.3333, 0.5, 0.3575], ["N", 0.5, 0.8333, 0.3575], ["N", 0.5, 0.3333, 0.3575], ["N", 0.6667, 0.6667, 0.3575], ["N", 0.8333, 1.0, 0.3575], ["N", 0.6667, 0.1667, 0.3575], ["N", 0.8333, 0.5, 0.3575], ["N", 0.0, 0.8333, 0.3575], ["N", 1.0, 0.3333, 0.3575], ["H", 0.3333, 1.0, 0.3361], ["H", 0.1667, 0.1667, 0.3361], ["H", 0.3333, 0.5, 0.3361], ["H", 0.5, 0.8333, 0.3361], ["H", 0.6667, 0.6667, 0.3361], ["H", 0.6667, 0.1667, 0.3361], ["H", 0.8333, 0.5, 0.3361], ["H", 0.0, 0.8333, 0.3361], ["H", 1.0, 0.3333, 0.3361], ["Ga", 0.0003, 0.4932, 0.9982], ["Ga", 0.1675, 0.8284, 0.9997], ["Ga", 0.9945, 0.0003, 0.0011], ["Ga", 0.1662, 0.3284, 0.999], ["Ga", 0.3292, 0.6603, 0.9997], ["Ga", 0.326, 0.156, 0.0012], ["Ga", 0.4957, 0.4936, 0.0006], ["Ga", 0.6627, 0.8267, 0.9988], ["Ga", 0.4983, 0.9992, 0.9984], ["Ga", 0.6642, 0.3293, 0.0076], ["Ga", 0.8338, 0.6635, 0.0003], ["Ga", 0.829, 0.1633, 0.9956], ["N", 0.1627, 0.661, 0.0132], ["N", 0.3313, 0.9933, 0.014], ["N", 0.1638, 0.1631, 0.0142], ["N", 0.331, 0.496, 0.0134], ["N", 0.496, 0.83, 0.0128], ["N", 0.4948, 0.3259, 0.0142], ["N", 0.6649, 0.6601, 0.0135], ["N", 0.826, 0.9976, 0.0133], ["N", 0.6656, 0.163, 0.0135], ["N", 0.8343, 0.4961, 0.0131], ["N", 0.0008, 0.8323, 0.0128], ["N", 0.9969, 0.3263, 0.0123], ["Ga", 0.1665, 0.6661, 0.0542], ["Ga", 0.3334, 0.9986, 0.0546], ["Ga", 0.1659, 0.1665, 0.0547], ["Ga", 0.3325, 0.4996, 0.0544], ["Ga", 0.4996, 0.8329, 0.0538], ["Ga", 0.4978, 0.3326, 0.0556], ["Ga", 0.6667, 0.6667, 0.0543], ["Ga", 0.8319, 0.0001, 0.054], ["Ga", 0.6671, 0.1637, 0.0548], ["Ga", 0.8359, 0.5015, 0.0551], ["Ga", 0.001, 0.834, 0.0542], ["Ga", 0.9992, 0.3317, 0.0534], ["N", 0.0, 0.5, 0.068], ["N", 0.1667, 0.8333, 0.068], ["N", 0.0, 0.0, 0.068], ["N", 0.1667, 0.3333, 0.068], ["N", 0.3333, 0.6667, 0.068], ["N", 0.3333, 0.1667, 0.068], ["N", 0.5, 0.5, 0.068], ["N", 0.6667, 0.8333, 0.068], ["N", 0.5, 0.0, 0.068], ["N", 0.6667, 0.3333, 0.068], ["N", 0.8333, 0.6667, 0.068], ["N", 0.8333, 0.1667, 0.068], ["Ga", 0.0, 0.5, 0.1091], ["Ga", 0.1667, 0.8333, 0.1091], ["Ga", 0.0, 0.0, 0.1091], ["Ga", 0.1667, 0.3333, 0.1091], ["Ga", 0.3333, 0.6667, 0.1091], ["Ga", 0.3333, 0.1667, 0.1091], ["Ga", 0.5, 0.5, 0.1091], ["Ga", 0.6667, 0.8333, 0.1091], ["Ga", 0.5, 0.0, 0.1091], ["Ga", 0.6667, 0.3333, 0.1091], ["Ga", 0.8333, 0.6667, 0.1091], ["Ga", 0.8333, 0.1667, 0.1091], ["N", 0.1667, 0.6667, 0.1225], ["N", 0.3333, 1.0, 0.1225], ["N", 0.1667, 0.1667, 0.1225], ["N", 0.3333, 0.5, 0.1225], ["N", 0.5, 0.8333, 0.1225], ["N", 0.5, 0.3333, 0.1225], ["N", 0.6667, 0.6667, 0.1225], ["N", 0.8333, 1.0, 0.1225], ["N", 0.6667, 0.1667, 0.1225], ["N", 0.8333, 0.5, 0.1225], ["N", 0.0, 0.8333, 0.1225], ["N", 1.0, 0.3333, 0.1225], ["Ga", 0.1667, 0.6667, 0.1636], ["Ga", 0.3333, 1.0, 0.1636], ["Ga", 0.1667, 0.1667, 0.1636], ["Ga", 0.3333, 0.5, 0.1636], ["Ga", 0.5, 0.8333, 0.1636], ["Ga", 0.5, 0.3333, 0.1636], ["Ga", 0.6667, 0.6667, 0.1636], ["Ga", 0.8333, 1.0, 0.1636], ["Ga", 0.6667, 0.1667, 0.1636], ["Ga", 0.8333, 0.5, 0.1636], ["Ga", 0.0, 0.8333, 0.1636], ["Ga", 1.0, 0.3333, 0.1636], ["N", 0.0, 0.5, 0.177], ["N", 0.1667, 0.8333, 0.177], ["N", 0.0, 0.0, 0.177], ["N", 0.1667, 0.3333, 0.177], ["N", 0.3333, 0.6667, 0.177], ["N", 0.3333, 0.1667, 0.177], ["N", 0.5, 0.5, 0.177], ["N", 0.6667, 0.8333, 0.177], ["N", 0.5, 0.0, 0.177], ["N", 0.6667, 0.3333, 0.177], ["N", 0.8333, 0.6667, 0.177], ["N", 0.8333, 0.1667, 0.177], ["Ga", 0.0, 0.5, 0.2181], ["Ga", 0.1667, 0.8333, 0.2181], ["Ga", 0.0, 0.0, 0.2181], ["Ga", 0.1667, 0.3333, 0.2181], ["Ga", 0.3333, 0.6667, 0.2181], ["Ga", 0.3333, 0.1667, 0.2181], ["Ga", 0.5, 0.5, 0.2181], ["Ga", 0.6667, 0.8333, 0.2181], ["Ga", 0.5, 0.0, 0.2181], ["Ga", 0.6667, 0.3333, 0.2181], ["Ga", 0.8333, 0.6667, 0.2181], ["Ga", 0.8333, 0.1667, 0.2181], ["N", 0.1667, 0.6667, 0.2316], ["N", 0.3333, 1.0, 0.2316], ["N", 0.1667, 0.1667, 0.2316], ["N", 0.3333, 0.5, 0.2316], ["N", 0.5, 0.8333, 0.2316], ["N", 0.5, 0.3333, 0.2316], ["N", 0.6667, 0.6667, 0.2316], ["N", 0.8333, 1.0, 0.2316], ["N", 0.6667, 0.1667, 0.2316], ["N", 0.8333, 0.5, 0.2316], ["N", 0.0, 0.8333, 0.2316], ["N", 1.0, 0.3333, 0.2316], ["H", 0.3333, 1.0, 0.253], ["H", 0.1667, 0.1667, 0.253], ["H", 0.3333, 0.5, 0.253], ["H", 0.5, 0.8333, 0.253], ["H", 0.6667, 0.6667, 0.253], ["H", 0.6667, 0.1667, 0.253], ["H", 0.8333, 0.5, 0.253], ["H", 0.0, 0.8333, 0.253], ["H", 1.0, 0.3333, 0.253], ["Sc", 0.3399, 0.0089, 0.9358], ["Sc", 0.5379, 0.7662, 0.8263], ["O", 0.2743, 0.0043, 0.7391], ["O", 0.4953, 0.5062, 0.6301], ["O", 0.5964, 0.5154, 0.8981], ["N", 0.3308, 0.167, 0.6288], ["N", 0.1273, 0.2664, 0.7875], ["N", 0.0658, 0.457, 0.8374], ["Y", 0.0242, 0.3155, 0.9333], ["N", 0.6267, 0.9513, 0.9096], ["Sc", 0.617, 0.3416, 0.884], ["Sc", 0.6543, 0.1428, 0.93], ["N", 0.0876, 0.5009, 0.901], ["O", 0.5339, 0.8556, 0.7922], ["O", 0.971, 0.7393, 0.744], ["O", 0.1135, 0.2221, 0.7222], ["O", 0.4235, 0.3362, 0.745], ["O", 0.1828, 0.3208, 0.9607], ["O", 0.8413, 0.338, 0.678], ["Sc", 0.0011, 0.5908, 0.7645], ["O", 0.5113, 0.8828, 0.7363], ["Sc", 0.4778, 0.2126, 0.7695], ["O", 0.3201, 0.6568, 0.9602], ["O", 0.5078, 0.221, 0.8523], ["O", 0.3392, 0.5299, 0.7436], ["O", 0.991, 0.6753, 0.6793], ["Sc", 0.4866, 0.5265, 0.7185], ["O", 0.3061, 0.1295, 0.9631], ["O", 0.5052, 0.2051, 0.9174], ["Y", 0.788, 0.2328, 0.7187], ["Sc", 0.166, 0.6462, 0.9365], ["O", 0.8181, 0.1681, 0.6269], ["O", 0.3351, 0.6632, 0.63], ["N", 0.5, 0.0134, 0.6305], ["O", 0.8314, 0.802, 0.9127], ["O", 0.8444, 0.6598, 0.9617], ["Sc", 0.173, 0.1679, 0.6465], ["N", 0.5979, 0.9571, 0.8495], ["Y", 0.1696, 0.6753, 0.6533], ["Y", 0.6624, 0.6298, 0.9396], ["N", 0.7568, 0.2439, 0.8797], ["O", 0.0095, 0.0275, 0.6262], ["O", 0.1608, 0.8419, 0.6288], ["O", 0.1709, 0.8205, 0.9593], ["Y", 0.356, 0.7264, 0.7629], ["N", 0.981, 0.9442, 0.7808], ["N", 0.6732, 0.8277, 0.6304], ["Sc", 0.4876, 0.8327, 0.9442], ["N", 0.6698, 0.6764, 0.7383], ["O", 0.1777, 0.1636, 0.8475], ["N", 0.1838, 0.3439, 0.6303], ["Sc", 0.0874, 0.0941, 0.8865], ["N", 0.5005, 0.0109, 0.9589], ["Y", 0.5147, 0.8464, 0.6536], ["Y", 0.1538, 0.8205, 0.7102], ["O", 0.6593, 0.6703, 0.8283], ["Y", 0.9757, 0.8514, 0.6505], ["Sc", 0.9899, 0.3365, 0.7979], ["Sc", 0.6635, 0.6719, 0.6512], ["O", 0.9713, 0.9947, 0.9625], ["O", 0.1621, 0.4905, 0.6772], ["Sc", 0.3303, 0.413, 0.7802], ["O", 0.5115, 0.6646, 0.6842], ["O", 0.6072, 0.2042, 0.7983], ["O", 0.3564, 0.3661, 0.6832], ["Sc", 0.6786, 0.494, 0.8186], ["Y", 0.6838, 0.8721, 0.713], ["N", 0.8339, 0.1485, 0.8114], ["Y", 0.0086, 0.8544, 0.9403], ["Y", 0.5033, 0.3338, 0.6537], ["N", 0.7824, 0.5123, 0.8565], ["O", 0.9362, 0.1148, 0.9066], ["Y", 0.6671, 0.0588, 0.7758], ["O", 0.8957, 0.9562, 0.8604], ["N", 0.6476, 0.8065, 0.9596], ["Sc", 0.4584, 0.8692, 0.8809], ["Sc", 0.0073, 0.1233, 0.7562], ["O", 0.165, 0.6537, 0.7338], ["Y", 0.8134, 0.6485, 0.709], ["Sc", 0.2155, 0.6411, 0.8223], ["Sc", 0.1575, 0.9149, 0.7762], ["O", 0.3652, 0.6879, 0.8561], ["O", 0.3121, 0.078, 0.7955], ["Sc", 0.3322, 0.0052, 0.6513], ["O", 0.4656, 0.3691, 0.8038], ["N", 0.9512, 0.3833, 0.7538], ["Sc", 0.9259, 0.4438, 0.8691], ["O", 0.8179, 0.8109, 0.6847], ["O", 0.8106, 0.0594, 0.7414], ["Y", 0.7641, 0.6982, 0.8711], ["N", 0.8165, 0.1636, 0.9557], ["O", 0.173, 0.0121, 0.9111], ["N", 0.3217, 0.8523, 0.6815], ["N", 0.6522, 0.0348, 0.6874], ["Sc", 0.4792, 0.0072, 0.7087], ["O", 0.211, 0.3026, 0.9006], ["O", 0.5928, 0.1664, 0.7411], ["Sc", 0.8067, 0.9789, 0.9389], ["Sc", 0.3527, 0.1986, 0.8286], ["Y", 0.286, 0.1817, 0.7113], ["Sc", 0.775, 0.0496, 0.8774], ["Sc", 0.832, 0.5059, 0.6516], ["O", 0.4927, 0.462, 0.9625], ["Sc", 0.3318, 0.4997, 0.6543], ["O", 0.8169, 0.5752, 0.7877], ["O", 0.9929, 0.504, 0.6279], ["Y", 0.2188, 0.4637, 0.8724], ["Y", 0.1377, 0.4449, 0.7224], ["Y", 0.9847, 0.0651, 0.8199], ["Y", 0.3409, 0.2992, 0.936], ["Sc", 0.8174, 0.7431, 0.771], ["O", 0.3282, 0.8268, 0.9145], ["O", 0.3429, 0.587, 0.8014], ["N", 0.8225, 0.6549, 0.6297], ["O", 0.157, 0.0145, 0.6788], ["Sc", 0.6597, 0.1593, 0.837], ["O", 0.0196, 0.491, 0.9599], ["O", 0.6751, 0.4989, 0.6797], ["N", 0.1682, 0.7331, 0.7898], ["Sc", 0.6715, 0.1623, 0.6516], ["O", 0.6777, 0.3366, 0.6297], ["O", 0.4603, 0.1593, 0.6834], ["Y", 0.9944, 0.3291, 0.6477]]}, "structure_after_r2scan": {"lattice_angstrom": [[9.567, 5.524, 0.0], [-9.567, 5.524, 0.0], [0.0, 0.0, 47.628]], "sites_fractional": [["Ga", 0.9993, 0.5023, 0.588], ["Ga", 0.1669, 0.8391, 0.5888], ["Ga", 0.0006, 0.0072, 0.5874], ["Ga", 0.1715, 0.3366, 0.5901], ["Ga", 0.3378, 0.6705, 0.5894], ["Ga", 0.334, 0.1685, 0.5893], ["Ga", 0.5018, 0.5051, 0.5894], ["Ga", 0.6699, 0.8364, 0.5915], ["Ga", 0.5003, 0.0038, 0.5909], ["Ga", 0.6687, 0.3351, 0.589], ["Ga", 0.8305, 0.6676, 0.5904], ["Ga", 0.8299, 0.1651, 0.5881], ["N", 0.1685, 0.6701, 0.5768], ["N", 0.3338, 0.0019, 0.5755], ["N", 0.1696, 0.1717, 0.5748], ["N", 0.3355, 0.504, 0.5759], ["N", 0.5016, 0.8371, 0.5764], ["N", 0.5029, 0.3378, 0.5764], ["N", 0.6666, 0.6685, 0.5755], ["N", 0.8325, 0.002, 0.5751], ["N", 0.6657, 0.1691, 0.5754], ["N", 0.8338, 0.502, 0.5756], ["N", 0.9988, 0.836, 0.5761], ["N", 0.0014, 0.3352, 0.5764], ["Ga", 0.1676, 0.6675, 0.5349], ["Ga", 0.334, 0.0004, 0.5348], ["Ga", 0.1674, 0.1677, 0.5344], ["Ga", 0.3338, 0.5005, 0.5348], ["Ga", 0.5009, 0.8343, 0.5354], ["Ga", 0.5005, 0.3342, 0.535], ["Ga", 0.6667, 0.6673, 0.535], ["Ga", 0.8324, 0.9995, 0.5345], ["Ga", 0.6659, 0.1666, 0.5346], ["Ga", 0.8329, 0.5004, 0.5347], ["Ga", 0.9995, 0.8333, 0.5349], ["Ga", 0.0005, 0.3332, 0.535], ["N", 0.0, 0.5, 0.5211], ["N", 0.1667, 0.8333, 0.5211], ["N", 0.0, 0.0, 0.5211], ["N", 0.1667, 0.3333, 0.5211], ["N", 0.3333, 0.6667, 0.5211], ["N", 0.3333, 0.1667, 0.5211], ["N", 0.5, 0.5, 0.5211], ["N", 0.6667, 0.8333, 0.5211], ["N", 0.5, 0.0, 0.5211], ["N", 0.6667, 0.3333, 0.5211], ["N", 0.8333, 0.6667, 0.5211], ["N", 0.8333, 0.1667, 0.5211], ["Ga", 0.0, 0.5, 0.48], ["Ga", 0.1667, 0.8333, 0.48], ["Ga", 0.0, 0.0, 0.48], ["Ga", 0.1667, 0.3333, 0.48], ["Ga", 0.3333, 0.6667, 0.48], ["Ga", 0.3333, 0.1667, 0.48], ["Ga", 0.5, 0.5, 0.48], ["Ga", 0.6667, 0.8333, 0.48], ["Ga", 0.5, 0.0, 0.48], ["Ga", 0.6667, 0.3333, 0.48], ["Ga", 0.8333, 0.6667, 0.48], ["Ga", 0.8333, 0.1667, 0.48], ["N", 0.1667, 0.6667, 0.4666], ["N", 0.3333, 1.0, 0.4666], ["N", 0.1667, 0.1667, 0.4666], ["N", 0.3333, 0.5, 0.4666], ["N", 0.5, 0.8333, 0.4666], ["N", 0.5, 0.3333, 0.4666], ["N", 0.6667, 0.6667, 0.4666], ["N", 0.8333, 1.0, 0.4666], ["N", 0.6667, 0.1667, 0.4666], ["N", 0.8333, 0.5, 0.4666], ["N", 0.0, 0.8333, 0.4666], ["N", 1.0, 0.3333, 0.4666], ["Ga", 0.1667, 0.6667, 0.4255], ["Ga", 0.3333, 1.0, 0.4255], ["Ga", 0.1667, 0.1667, 0.4255], ["Ga", 0.3333, 0.5, 0.4255], ["Ga", 0.5, 0.8333, 0.4255], ["Ga", 0.5, 0.3333, 0.4255], ["Ga", 0.6667, 0.6667, 0.4255], ["Ga", 0.8333, 1.0, 0.4255], ["Ga", 0.6667, 0.1667, 0.4255], ["Ga", 0.8333, 0.5, 0.4255], ["Ga", 0.0, 0.8333, 0.4255], ["Ga", 1.0, 0.3333, 0.4255], ["N", 0.0, 0.5, 0.4121], ["N", 0.1667, 0.8333, 0.4121], ["N", 0.0, 0.0, 0.4121], ["N", 0.1667, 0.3333, 0.4121], ["N", 0.3333, 0.6667, 0.4121], ["N", 0.3333, 0.1667, 0.4121], ["N", 0.5, 0.5, 0.4121], ["N", 0.6667, 0.8333, 0.4121], ["N", 0.5, 0.0, 0.4121], ["N", 0.6667, 0.3333, 0.4121], ["N", 0.8333, 0.6667, 0.4121], ["N", 0.8333, 0.1667, 0.4121], ["Ga", 0.0, 0.5, 0.371], ["Ga", 0.1667, 0.8333, 0.371], ["Ga", 0.0, 0.0, 0.371], ["Ga", 0.1667, 0.3333, 0.371], ["Ga", 0.3333, 0.6667, 0.371], ["Ga", 0.3333, 0.1667, 0.371], ["Ga", 0.5, 0.5, 0.371], ["Ga", 0.6667, 0.8333, 0.371], ["Ga", 0.5, 0.0, 0.371], ["Ga", 0.6667, 0.3333, 0.371], ["Ga", 0.8333, 0.6667, 0.371], ["Ga", 0.8333, 0.1667, 0.371], ["N", 0.1667, 0.6667, 0.3575], ["N", 0.3333, 1.0, 0.3575], ["N", 0.1667, 0.1667, 0.3575], ["N", 0.3333, 0.5, 0.3575], ["N", 0.5, 0.8333, 0.3575], ["N", 0.5, 0.3333, 0.3575], ["N", 0.6667, 0.6667, 0.3575], ["N", 0.8333, 1.0, 0.3575], ["N", 0.6667, 0.1667, 0.3575], ["N", 0.8333, 0.5, 0.3575], ["N", 0.0, 0.8333, 0.3575], ["N", 1.0, 0.3333, 0.3575], ["H", 0.3333, 1.0, 0.3361], ["H", 0.1667, 0.1667, 0.3361], ["H", 0.3333, 0.5, 0.3361], ["H", 0.5, 0.8333, 0.3361], ["H", 0.6667, 0.6667, 0.3361], ["H", 0.6667, 0.1667, 0.3361], ["H", 0.8333, 0.5, 0.3361], ["H", 0.0, 0.8333, 0.3361], ["H", 1.0, 0.3333, 0.3361], ["Ga", 0.0026, 0.4952, 0.9981], ["Ga", 0.1694, 0.8301, 0.9996], ["Ga", 0.9959, 0.002, 0.0012], ["Ga", 0.1682, 0.33, 0.999], ["Ga", 0.3314, 0.662, 0.9994], ["Ga", 0.3274, 0.1572, 0.001], ["Ga", 0.4979, 0.4948, 0.0004], ["Ga", 0.6644, 0.8288, 0.9987], ["Ga", 0.5005, 0.0016, 0.9982], ["Ga", 0.6657, 0.3307, 0.0073], ["Ga", 0.836, 0.665, 0.0002], ["Ga", 0.831, 0.1658, 0.9956], ["N", 0.1651, 0.6628, 0.0131], ["N", 0.333, 0.9949, 0.0139], ["N", 0.1655, 0.1647, 0.0141], ["N", 0.3334, 0.4978, 0.0132], ["N", 0.4974, 0.8315, 0.0127], ["N", 0.4961, 0.3268, 0.0141], ["N", 0.6668, 0.6615, 0.0133], ["N", 0.8279, 0.9995, 0.0132], ["N", 0.6675, 0.1648, 0.0135], ["N", 0.8362, 0.4975, 0.013], ["N", 0.0027, 0.8341, 0.0128], ["N", 0.9995, 0.3285, 0.0122], ["Ga", 0.1668, 0.6663, 0.0541], ["Ga", 0.3335, 0.9988, 0.0544], ["Ga", 0.1661, 0.1669, 0.0547], ["Ga", 0.3327, 0.4999, 0.0542], ["Ga", 0.4996, 0.833, 0.0537], ["Ga", 0.4979, 0.3326, 0.0554], ["Ga", 0.6667, 0.6668, 0.0542], ["Ga", 0.832, 0.0003, 0.0539], ["Ga", 0.6672, 0.1638, 0.0548], ["Ga", 0.8361, 0.5016, 0.0549], ["Ga", 0.0012, 0.8342, 0.0541], ["Ga", 0.9995, 0.3319, 0.0533], ["N", 0.0, 0.5, 0.068], ["N", 0.1667, 0.8333, 0.068], ["N", 0.0, 0.0, 0.068], ["N", 0.1667, 0.3333, 0.068], ["N", 0.3333, 0.6667, 0.068], ["N", 0.3333, 0.1667, 0.068], ["N", 0.5, 0.5, 0.068], ["N", 0.6667, 0.8333, 0.068], ["N", 0.5, 0.0, 0.068], ["N", 0.6667, 0.3333, 0.068], ["N", 0.8333, 0.6667, 0.068], ["N", 0.8333, 0.1667, 0.068], ["Ga", 0.0, 0.5, 0.1091], ["Ga", 0.1667, 0.8333, 0.1091], ["Ga", 0.0, 0.0, 0.1091], ["Ga", 0.1667, 0.3333, 0.1091], ["Ga", 0.3333, 0.6667, 0.1091], ["Ga", 0.3333, 0.1667, 0.1091], ["Ga", 0.5, 0.5, 0.1091], ["Ga", 0.6667, 0.8333, 0.1091], ["Ga", 0.5, 0.0, 0.1091], ["Ga", 0.6667, 0.3333, 0.1091], ["Ga", 0.8333, 0.6667, 0.1091], ["Ga", 0.8333, 0.1667, 0.1091], ["N", 0.1667, 0.6667, 0.1225], ["N", 0.3333, 1.0, 0.1225], ["N", 0.1667, 0.1667, 0.1225], ["N", 0.3333, 0.5, 0.1225], ["N", 0.5, 0.8333, 0.1225], ["N", 0.5, 0.3333, 0.1225], ["N", 0.6667, 0.6667, 0.1225], ["N", 0.8333, 1.0, 0.1225], ["N", 0.6667, 0.1667, 0.1225], ["N", 0.8333, 0.5, 0.1225], ["N", 0.0, 0.8333, 0.1225], ["N", 1.0, 0.3333, 0.1225], ["Ga", 0.1667, 0.6667, 0.1636], ["Ga", 0.3333, 1.0, 0.1636], ["Ga", 0.1667, 0.1667, 0.1636], ["Ga", 0.3333, 0.5, 0.1636], ["Ga", 0.5, 0.8333, 0.1636], ["Ga", 0.5, 0.3333, 0.1636], ["Ga", 0.6667, 0.6667, 0.1636], ["Ga", 0.8333, 1.0, 0.1636], ["Ga", 0.6667, 0.1667, 0.1636], ["Ga", 0.8333, 0.5, 0.1636], ["Ga", 0.0, 0.8333, 0.1636], ["Ga", 1.0, 0.3333, 0.1636], ["N", 0.0, 0.5, 0.177], ["N", 0.1667, 0.8333, 0.177], ["N", 0.0, 0.0, 0.177], ["N", 0.1667, 0.3333, 0.177], ["N", 0.3333, 0.6667, 0.177], ["N", 0.3333, 0.1667, 0.177], ["N", 0.5, 0.5, 0.177], ["N", 0.6667, 0.8333, 0.177], ["N", 0.5, 0.0, 0.177], ["N", 0.6667, 0.3333, 0.177], ["N", 0.8333, 0.6667, 0.177], ["N", 0.8333, 0.1667, 0.177], ["Ga", 0.0, 0.5, 0.2181], ["Ga", 0.1667, 0.8333, 0.2181], ["Ga", 0.0, 0.0, 0.2181], ["Ga", 0.1667, 0.3333, 0.2181], ["Ga", 0.3333, 0.6667, 0.2181], ["Ga", 0.3333, 0.1667, 0.2181], ["Ga", 0.5, 0.5, 0.2181], ["Ga", 0.6667, 0.8333, 0.2181], ["Ga", 0.5, 0.0, 0.2181], ["Ga", 0.6667, 0.3333, 0.2181], ["Ga", 0.8333, 0.6667, 0.2181], ["Ga", 0.8333, 0.1667, 0.2181], ["N", 0.1667, 0.6667, 0.2316], ["N", 0.3333, 1.0, 0.2316], ["N", 0.1667, 0.1667, 0.2316], ["N", 0.3333, 0.5, 0.2316], ["N", 0.5, 0.8333, 0.2316], ["N", 0.5, 0.3333, 0.2316], ["N", 0.6667, 0.6667, 0.2316], ["N", 0.8333, 1.0, 0.2316], ["N", 0.6667, 0.1667, 0.2316], ["N", 0.8333, 0.5, 0.2316], ["N", 0.0, 0.8333, 0.2316], ["N", 1.0, 0.3333, 0.2316], ["H", 0.3333, 1.0, 0.253], ["H", 0.1667, 0.1667, 0.253], ["H", 0.3333, 0.5, 0.253], ["H", 0.5, 0.8333, 0.253], ["H", 0.6667, 0.6667, 0.253], ["H", 0.6667, 0.1667, 0.253], ["H", 0.8333, 0.5, 0.253], ["H", 0.0, 0.8333, 0.253], ["H", 1.0, 0.3333, 0.253], ["Sc", 0.3441, 0.0152, 0.9355], ["Sc", 0.541, 0.7689, 0.826], ["O", 0.2773, 0.0066, 0.7388], ["O", 0.497, 0.508, 0.6298], ["O", 0.601, 0.5247, 0.8982], ["N", 0.3321, 0.1692, 0.6286], ["N", 0.1347, 0.2733, 0.788], ["N", 0.0713, 0.4656, 0.8377], ["Y", 0.0281, 0.3228, 0.9333], ["N", 0.6319, 0.955, 0.9094], ["Sc", 0.6244, 0.3519, 0.8845], ["Sc", 0.6585, 0.1479, 0.9295], ["N", 0.0935, 0.51, 0.901], ["O", 0.5475, 0.8591, 0.7913], ["O", 0.9731, 0.7417, 0.7443], ["O", 0.1158, 0.226, 0.7224], ["O", 0.4271, 0.3416, 0.7443], ["O", 0.1859, 0.3255, 0.9606], ["O", 0.84, 0.3408, 0.6783], ["Sc", 0.0036, 0.5956, 0.7654], ["O", 0.5139, 0.8882, 0.7361], ["Sc", 0.4828, 0.2215, 0.7698], ["O", 0.325, 0.6631, 0.96], ["O", 0.5223, 0.2479, 0.8509], ["O", 0.3445, 0.5369, 0.7434], ["O", 0.9927, 0.6783, 0.6793], ["Sc", 0.4904, 0.5302, 0.7181], ["O", 0.3077, 0.1332, 0.963], ["O", 0.5097, 0.2103, 0.9173], ["Y", 0.7914, 0.2393, 0.7193], ["Sc", 0.1705, 0.6536, 0.9367], ["O", 0.8204, 0.1728, 0.6269], ["O", 0.3363, 0.6657, 0.6299], ["N", 0.5009, 0.0148, 0.6304], ["O", 0.8369, 0.8104, 0.9131], ["O", 0.8481, 0.6643, 0.9617], ["Sc", 0.1764, 0.1713, 0.6468], ["N", 0.5973, 0.9657, 0.8491], ["Y", 0.1711, 0.6765, 0.6535], ["Y", 0.6671, 0.6365, 0.9397], ["N", 0.7609, 0.252, 0.8802], ["O", 0.0132, 0.0297, 0.6261], ["O", 0.1631, 0.843, 0.6287], ["O", 0.1743, 0.8251, 0.9595], ["Y", 0.362, 0.7323, 0.763], ["N", 0.9846, 0.9502, 0.7802], ["N", 0.6725, 0.8286, 0.6301], ["Sc", 0.4924, 0.8385, 0.944], ["N", 0.6728, 0.681, 0.7381], ["O", 0.1826, 0.1673, 0.8477], ["N", 0.1833, 0.3458, 0.6301], ["Sc", 0.0906, 0.1005, 0.8865], ["N", 0.5044, 0.016, 0.9587], ["Y", 0.5169, 0.849, 0.6539], ["Y", 0.1563, 0.8211, 0.7108], ["O", 0.6618, 0.6734, 0.8291], ["Y", 0.9785, 0.854, 0.6507], ["Sc", 0.998, 0.343, 0.799], ["Sc", 0.6649, 0.6749, 0.6511], ["O", 0.975, 0.0001, 0.9627], ["O", 0.1646, 0.493, 0.6775], ["Sc", 0.3359, 0.421, 0.7797], ["O", 0.5117, 0.6651, 0.6837], ["O", 0.6102, 0.2085, 0.7985], ["O", 0.3526, 0.3624, 0.6821], ["Sc", 0.6825, 0.4987, 0.8197], ["Y", 0.6876, 0.8785, 0.7134], ["N", 0.8408, 0.1557, 0.8119], ["Y", 0.013, 0.8606, 0.9405], ["Y", 0.505, 0.3363, 0.6536], ["N", 0.793, 0.5251, 0.8577], ["O", 0.9388, 0.1225, 0.9065], ["Y", 0.6727, 0.066, 0.7763], ["O", 0.8978, 0.962, 0.8604], ["N", 0.6519, 0.813, 0.9595], ["Sc", 0.4626, 0.8716, 0.881], ["Sc", 0.0097, 0.1314, 0.7566], ["O", 0.1671, 0.6561, 0.7346], ["Y", 0.8159, 0.6525, 0.7089], ["Sc", 0.2218, 0.6501, 0.8229], ["Sc", 0.1621, 0.9216, 0.7762], ["O", 0.3728, 0.6914, 0.8567], ["O", 0.3159, 0.0857, 0.7954], ["Sc", 0.3335, 0.0069, 0.6514], ["O", 0.4715, 0.377, 0.8026], ["N", 0.9557, 0.3866, 0.7548], ["Sc", 0.9319, 0.4525, 0.8696], ["O", 0.8192, 0.8138, 0.6844], ["O", 0.8135, 0.0662, 0.7414], ["Y", 0.7683, 0.7066, 0.8715], ["N", 0.8195, 0.17, 0.9557], ["O", 0.176, 0.0182, 0.911], ["N", 0.3233, 0.8549, 0.6816], ["N", 0.6538, 0.0376, 0.6873], ["Sc", 0.4815, 0.0127, 0.7089], ["O", 0.2141, 0.3086, 0.9006], ["O", 0.5962, 0.1734, 0.7413], ["Sc", 0.8118, 0.9851, 0.9389], ["Sc", 0.3583, 0.2102, 0.828], ["Y", 0.2871, 0.1833, 0.7113], ["Sc", 0.7797, 0.0567, 0.8772], ["Sc", 0.8331, 0.5073, 0.6519], ["O", 0.499, 0.4652, 0.9623], ["Sc", 0.3332, 0.5017, 0.6541], ["O", 0.8186, 0.5793, 0.7884], ["O", 0.9938, 0.5033, 0.6284], ["Y", 0.2238, 0.4705, 0.8727], ["Y", 0.1412, 0.4499, 0.7229], ["Y", 0.9905, 0.0701, 0.8199], ["Y", 0.3434, 0.3034, 0.936], ["Sc", 0.8208, 0.7463, 0.7709], ["O", 0.3319, 0.8357, 0.9142], ["O", 0.3484, 0.5957, 0.8017], ["N", 0.8242, 0.6564, 0.6298], ["O", 0.1595, 0.0187, 0.6786], ["Sc", 0.6654, 0.1694, 0.8373], ["O", 0.0243, 0.4968, 0.9599], ["O", 0.6751, 0.5027, 0.6799], ["N", 0.1734, 0.74, 0.7901], ["Sc", 0.6724, 0.1648, 0.6516], ["O", 0.6784, 0.3385, 0.6296], ["O", 0.4627, 0.1617, 0.6829], ["Y", 0.9954, 0.3294, 0.6489]]}, "definitions": "The barrier for holes is the channel's valence edge less the insulator's, and that for electrons is the insulator's conduction edge less the channel's. By our own rule, the glass's valence edge passes over one filled level for every 20 anions, which in oxides usually puts it 0.2 to 0.7 eV under the highest, and with nitrogen can put it further. Its conduction edge passes over up to as many empty levels that are spread over fewer than ten atoms.", "run_times": ["r²SCAN and HSE06 on the channel's crystal (4 atoms): 11 s on 16 vCPUs (Intel Xeon).", "melt, quench and vibrations of the glass with PET-MAD, 6 runs (104 atoms): 1,626 to 2,167 s each on 4 vCPUs (AMD EPYC).", "r²SCAN relaxation of the glass in the DFT code, 6 runs (104 atoms): 159 to 746 s each on 16 vCPUs (Intel Xeon).", "levels of the glass in the DFT code, once with HSE06 and twice with dielectric-dependent PBE0, 6 runs (104 atoms): 358 to 598 s each on 16 vCPUs (Intel Xeon).", "melt and quench of the insulator on the channel with PET-MAD, 10 runs (291 atoms): 619 to 1,644 s each on 16 vCPUs (AMD EPYC, Intel Xeon).", "r²SCAN relaxation of the stack in the DFT code, 10 runs (381 atoms): 455 to 1,761 s each on 16 vCPUs (Intel Xeon)."]}